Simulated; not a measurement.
{"material": "AlN with Be on 8.33% of the cation sites and Hf on 8.33% of the cation sites, stress-free", "series": ["AlN with 4 X on cation sites and 4 Hf on cation sites, in a cell of 48 formula units, stress-free: the element X changes", "AlN with 4 Be on cation sites and 4 X on cation sites, in a cell of 48 formula units, stress-free: the element X changes", "AlN with n Be on cation sites and n Hf on cation sites, in a cell of 48 formula units, stress-free: the number n changes"], "method": "Plane-wave PAW DFT in our DFT code, with static nuclei, in a neutral periodic cell of 48 formula units, Al40Be4Hf4N48. Structures were searched with the learned potential PET-MAD, which also proposed the steps, and relaxed on r²SCAN+rVV10's forces at the k-point (¼, ¼, ¼). Values in r²SCAN, PBEsol and LDA are each relaxed again in that functional, on its own lattice, and HSE06's are single points on the r²SCAN+rVV10 structures. Energies, gaps and charges are taken on four k-points that include Γ, after a search for lower electronic states, which also tries spin in the main method, and in the others if the gap is narrow. A gap is between the last filled and the first empty level there, a defect's included. The smooth cutoff is centred at 570 eV, or 510 eV in HSE06. The cell's size and c/a are free, and it keeps its hexagonal shape. The cations are in one fixed quasi-random arrangement. Coordinations are Hoppe's effective ones, with their weighted bond lengths. The dopants' and vacancies' sites aren't searched again in the reversed state, so it can differ in energy. Uniform reversal is a climbing elastic band on which the columns of atoms along c are held in step. The atoms are otherwise free. A barrier is its top over the starting state. That top wasn't tested for a second unstable direction, so a lower way may lie beside it. The polarisation is half the charge that a reversal moves along c, by Berry phases. Those phases, and the images' and the reversed state's energies, are at (¼, ¼, ¼). The steepest slope is the field along c at which the band's own path would run downhill throughout. Nothing is relaxed in a field, so it only estimates the intrinsic coercive field. Real films switch by nuclei and moving walls, at lower fields. The free path holds no atoms, and its barrier depends on the cell's size. It was searched with PET-MAD, on which its way between the saddles rests. The other methods have only the saddle that is highest in the main one.", "known_errors": ["The checks against measurements give mean differences, for r²SCAN+rVV10 unless another method is named. Our marks were set beforehand. A value's is in brackets, and changes between compositions or stresses have to be within 50% of their size, with 80% going the right way.", "The polarisation, against the remanent one of AlScN, AlBN, AlYN, AlGdN, GaScN and ZnMgO films: 7% off on 15 values (mark 10%); the changes are 37% off; 6 of 6 go the right way. This met our marks.", "The steepest slope of a uniform reversal's energy against its polarisation, in stress-free cells, against alloy films' coercive fields: 4.0 times as large on 9 values (mark 50%). This missed our marks. In clamped AlScN it's 6 times. Films switch by nuclei and moving walls.", "That slope's relative changes, against those of coercive fields: the changes are 39% off; 12 of 14 go the right way. This met our marks.", "Barriers have no measured values. Other dopants weren't checked, nor the effects of vacancies.", "VASP's r²SCAN+rVV10 differs by 1% on 6 barriers (of 228 meV per formula unit on average).", "In undoped crystals, on 24 barriers (of 409 meV per formula unit on average), the differences from the RPA are 3% for r²SCAN+rVV10, 4% for r²SCAN, 8% for PBEsol, 4% for LDA and 2% for HSE06.", "The free path is searched twice, the second time harder, and the lower sound one is kept. ", "Our DFT code warns that the Berry phases' mesh is coarse, but 2×2×4 k-points changed 7 polarisations by 0.2% at most.", "Another quasi-random arrangement of the dopants changed 12 uniform barriers by 4% on average, and 19 meV per formula unit at most."], "starting_state": {"r²SCAN+rVV10": {"a_A": 3.133, "c_A": 4.946, "c_over_a": 1.579, "mean_u": 0.3859, "least_and_most_buckling_of_a_column_A": [0.42, 0.65], "volume_per_cation_site_A3": 21.02, "by_element": {"Al": {"coordination": 4.0, "bond_A": 1.891, "bader_charge_e": 2.5}, "Be": {"coordination": 3.9, "bond_A": 1.837, "bader_charge_e": 1.73}, "Hf": {"coordination": 4.0, "bond_A": 2.027, "bader_charge_e": 2.32}, "N": {"coordination": 3.9, "bond_A": 1.897, "bader_charge_e": -2.42}}}, "gap_eV": {"r²SCAN+rVV10": 3.26, "HSE06": 4.02}}, "uniform_reversal": {"by the layered hexagonal structure": {"motion": "Each buckled layer flattens, and buckles the other way.", "barrier_meV_per_formula_unit": {"r²SCAN+rVV10": 175.4, "r²SCAN": 184.1, "PBEsol": 143.2, "LDA": 141.1, "HSE06": 172.4}, "polarisation_uC_per_cm2": {"r²SCAN+rVV10": 126.8, "r²SCAN": 126.7, "PBEsol": 125.7, "LDA": 127.6}, "steepest_slope_as_a_field_there_and_back_MV_per_cm": {"r²SCAN+rVV10": [21.4, 22.3], "r²SCAN": [22.1, 22.9], "PBEsol": [18.0, 18.8], "LDA": [18.2, 19.1]}, "reversed_state's_energy_meV_per_formula_unit": {"r²SCAN+rVV10": -5.4, "r²SCAN": -5.3, "PBEsol": -5.3, "LDA": -5.7}, "r²SCAN+rVV10": {"anions'_mean_travel_against_the_cations_A": 1.124, "effective_charge_of_an_anion_over_that_travel_e": -2.96, "images": {"charge_switched_uC_per_cm2": [0.0, 8.6, 19.9, 36.7, 60.1, 91.2, 131.8, 166.0, 195.2, 217.4, 233.4, 244.9, 253.6], "energy_meV_per_formula_unit": [0.0, 12.3, 42.8, 87.7, 133.5, 165.2, 175.4, 165.9, 131.9, 84.6, 39.8, 7.5, -5.4], "largest_force_left_eV_per_A": 0.06}}, "top": {"r²SCAN+rVV10": {"a_A": 3.298, "c_A": 4.233, "c_over_a": 1.284, "mean_u": 0.5038, "least_and_most_buckling_of_a_column_A": [-0.04, 0.02], "volume_per_cation_site_A3": 19.94, "by_element": {"Al": {"coordination": 4.5, "bond_A": 1.94, "bader_charge_e": 2.52}, "Be": {"coordination": 3.6, "bond_A": 1.861, "bader_charge_e": 1.75}, "Hf": {"coordination": 4.7, "bond_A": 2.054, "bader_charge_e": 2.34}, "N": {"coordination": 4.4, "bond_A": 1.944, "bader_charge_e": -2.44}}}, "gap_eV": {"r²SCAN+rVV10": 2.65, "HSE06": 3.42}}}}, "lowest_free_path_found": {"search": "PET-MAD relaxed 10 paths, towards 1 reversed state. The one that was kept, by its r²SCAN+rVV10 top, began as the route by the layered hexagonal structure, taken by single columns. It has 18 high summits in PET-MAD, of which r²SCAN+rVV10 refined 1.", "barrier_meV_per_formula_unit": {"r²SCAN+rVV10": 74.3, "r²SCAN": 69.8, "PBEsol": 74.3, "LDA": 77.6, "HSE06": 69.4}, "r²SCAN+rVV10": {"barrier_eV_per_cell": 3.57, "barrier_over_the_lowest_uniform_one": 0.42, "columns_at_the_top": {"under a fifth of the way": 15, "on their way": 1, "over four fifths of the way": 8}}, "top": {"r²SCAN+rVV10": {"a_A": 3.138, "c_A": 5.039, "c_over_a": 1.606, "mean_u": 0.4596, "least_and_most_buckling_of_a_column_A": [-0.63, 0.7], "volume_per_cation_site_A3": 21.48, "by_element": {"Al": {"coordination": 3.9, "bond_A": 1.885, "bader_charge_e": 2.5}, "Be": {"coordination": 3.5, "bond_A": 1.801, "bader_charge_e": 1.73}, "Hf": {"coordination": 4.0, "bond_A": 2.037, "bader_charge_e": 2.35}, "N": {"coordination": 3.9, "bond_A": 1.889, "bader_charge_e": -2.42}}}, "gap_eV": {"r²SCAN+rVV10": 2.61, "HSE06": 3.33}}}, "changes": {"from": "AlN, stress-free", "the barrier to uniform reversal by the layered hexagonal structure, in meV per formula unit": {"r²SCAN+rVV10": -50.8, "r²SCAN": -50.7, "PBEsol": -51.3, "LDA": -53.0, "HSE06": -51.2, "methods_agree_on_the_sign": "yes"}, "the barrier on the lowest free path found, in meV per formula unit": {"r²SCAN+rVV10": -20.7, "r²SCAN": -21.6, "PBEsol": -18.2, "LDA": -18.4, "HSE06": -22.6, "methods_agree_on_the_sign": "yes"}, "the polarisation that reverses by the layered hexagonal structure, in μC/cm²": {"r²SCAN+rVV10": -8.2, "r²SCAN": -8.0, "PBEsol": -8.1, "LDA": -8.4, "methods_agree_on_the_sign": "yes"}}, "r²SCAN+rVV10_structure_at_the_top_by_the_layered_hexagonal_structure": {"cell_A": [[9.893, 0.0, 0.0], [0.0, 11.424, 0.0], [0.0, 0.0, 8.466]], "fractional_positions": {"Al": "0.9986 0.9976 0.9682; 0.1671 0.2459 0.9696; 0.0014 0.1618 0.2198; 0.1672 0.4115 0.2132; 0.0013 0.9980 0.4726; 0.1658 0.2426 0.4722; 0.0014 0.1636 0.7213; 0.1655 0.4108 0.7310; 0.0027 0.5036 0.9605; 0.1667 0.7555 0.9524; 0.0032 0.6726 0.2203; 0.1685 0.9245 0.2238; 0.0020 0.5020 0.4816; 0.1672 0.7594 0.4861; 0.0033 0.6687 0.7204; 0.1721 0.9236 0.7169; 0.3354 0.0028 0.9702; 0.5004 0.2457 0.9648; 0.3335 0.1642 0.2244; 0.4980 0.4045 0.2135; 0.5022 0.2426 0.4753; 0.3345 0.1663 0.7170; 0.3382 0.4968 0.9598; 0.4982 0.7596 0.9489; 0.4991 0.9300 0.2195; 0.4949 0.7632 0.4906; 0.4979 0.9268 0.7210; 0.8312 0.2402 0.9601; 0.6641 0.1579 0.2141; 0.6646 0.9996 0.4741; 0.8320 0.2427 0.4814; 0.6633 0.1630 0.7253; 0.8332 0.4137 0.7218; 0.6599 0.4965 0.9502; 0.8349 0.7554 0.9580; 0.8322 0.9228 0.2157; 0.6641 0.4954 0.4909; 0.8374 0.7541 0.4831; 0.6624 0.6666 0.7197; 0.8299 0.9215 0.7245", "Be": "0.3343 0.0019 0.4715; 0.5015 0.4046 0.7279; 0.3337 0.6792 0.7196; 0.6646 0.9977 0.9642", "Hf": "0.3286 0.6703 0.2147; 0.3378 0.4961 0.4923; 0.8357 0.4122 0.2201; 0.6664 0.6714 0.2217", "N": "0.0001 0.9999 0.2218; 0.1638 0.2483 0.2230; 0.9984 0.1641 0.4739; 0.1575 0.4095 0.4752; 0.9999 0.9992 0.7229; 0.1651 0.2475 0.7228; 0.0000 0.1649 0.9714; 0.1649 0.4155 0.9710; 0.0114 0.5076 0.2227; 0.1574 0.7605 0.2240; 0.0022 0.6680 0.4763; 0.1731 0.9236 0.4743; 0.0006 0.5003 0.7236; 0.1719 0.7515 0.7195; 0.0010 0.6691 0.9683; 0.1651 0.9173 0.9702; 0.3318 0.0025 0.2080; 0.5014 0.2422 0.2218; 0.3327 0.1620 0.4725; 0.5104 0.4071 0.4635; 0.3334 0.0043 0.7364; 0.5005 0.2530 0.7225; 0.3325 0.1707 0.9728; 0.5018 0.4127 0.9813; 0.3327 0.4898 0.2157; 0.4982 0.7665 0.2236; 0.3335 0.6753 0.4760; 0.4899 0.9248 0.4749; 0.3383 0.4925 0.7310; 0.4950 0.7526 0.7204; 0.3339 0.6682 0.9671; 0.5083 0.9218 0.9695; 0.6678 0.9980 0.2355; 0.8328 0.2373 0.2215; 0.6684 0.1663 0.4749; 0.8351 0.4157 0.4798; 0.6665 0.0001 0.7096; 0.8340 0.2480 0.7238; 0.6664 0.1585 0.9689; 0.8333 0.4158 0.9653; 0.6570 0.4947 0.2240; 0.8433 0.7561 0.2223; 0.6648 0.6673 0.4804; 0.8359 0.9157 0.4745; 0.6619 0.4958 0.7215; 0.8329 0.7496 0.7225; 0.6647 0.6664 0.9638; 0.8274 0.9196 0.9699"}}, "run_times": ["one route's r²SCAN+rVV10 relaxations and elastic bands in our DFT code, with starts and steps from PET-MAD (96 atoms): 570 s on 8 vCPUs (AMD EPYC 9755).", "a search for paths with PET-MAD, and its r²SCAN+rVV10 saddles in our DFT code, 2 runs (96 atoms): 2,716 to 6,436 s each on 16 vCPUs (AMD EPYC 9755, Intel Xeon 6975P-C).", "r²SCAN+rVV10 single points in our DFT code, with a search for lower electronic states and Bader charges (96 atoms): 595 s on 8 vCPUs (AMD EPYC 9755).", "the phases, bands and saddle relaxed again in r²SCAN, in our DFT code, with steps from PET-MAD (96 atoms): 278 s on 8 vCPUs (AMD EPYC 9755).", "r²SCAN single points in our DFT code, with a search for lower electronic states (96 atoms): 271 s on 8 vCPUs (AMD EPYC 9755).", "the phases, bands and saddle relaxed again in PBEsol, in our DFT code, with steps from PET-MAD (96 atoms): 297 s on 8 vCPUs (AMD EPYC 9755).", "PBEsol single points in our DFT code, with a search for lower electronic states (96 atoms): 51 s on 8 vCPUs (AMD EPYC 9755).", "the phases, bands and saddle relaxed again in LDA, in our DFT code, with steps from PET-MAD (96 atoms): 296 s on 8 vCPUs (AMD EPYC 9755).", "LDA single points in our DFT code, with a search for lower electronic states (96 atoms): 62 s on 8 vCPUs (AMD EPYC 9755).", "HSE06 single points in our DFT code, with a search for lower electronic states (96 atoms): 34 s on one H100.", "r²SCAN+rVV10 single points in our DFT code, with a search for lower electronic states and Berry phases (96 atoms): 361 s on 8 vCPUs (AMD EPYC 9755).", "r²SCAN single points in our DFT code, with a search for lower electronic states and Berry phases (96 atoms): 358 s on 8 vCPUs (AMD EPYC 9755).", "PBEsol single points in our DFT code, with a search for lower electronic states and Berry phases (96 atoms): 95 s on 8 vCPUs (AMD EPYC 9755).", "LDA single points in our DFT code, with a search for lower electronic states and Berry phases (96 atoms): 78 s on 8 vCPUs (AMD EPYC 9755)."]}